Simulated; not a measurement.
{"formula": "Na2CaMnF6", "space_group": "R3", "property": "magnetic ground state among collinear orders", "method": {"name": "r²SCAN+U (U = 1.7 eV on Mn)", "program": "dft", "known_error": "On oxides and halides with a U in our tests, it told rightly whether a magnet has a net moment or is an antiferromagnet in 158 of 184, missed measured ordered moments by 0.3 μB on average, and gave an order to 10 of 11 that really have none. Its competing phases and elements may have used any of our builds. Put on one zero, their energies agreed within 0.13 meV per atom in nine of ten, but about one magnetic run in fifty ended in another state."}, "notes": ["The moments are spins alone, and a site's is that within a sphere whose radius is about 0.4 of its atom's shortest bond.", "In our tests on five chlorides and bromides, the gap in r²SCAN with a U was up to 1.5 eV too narrow. We have tested no fluoride, whose gap may be several eV too narrow."], "caution": "Some of these results are doubtful; see the notes after them.", "structure": {"cell": {"a": 5.67, "c": 14.85}, "sites": [["Na", "3a", 0, 0, 0], ["Na", "3a", 0, 0, 0.4981], ["Ca", "3a", 0, 0, 0.2119], ["Mn", "3a", 0, 0, 0.7095], ["F", "9b", 0.0477, 0.3476, 0.7775], ["F", "9b", 0.0542, 0.6836, 0.2812]], "relaxed_in": "r²SCAN+U (U = 1.7 eV on Mn)", "starting_structure": "a calculated one from the Alexandria database"}, "values": {"magnetic_order": "ferromagnetic", "kind_of_order_is_decided_in_this_method": false, "net_moment_μB_per_formula_unit": 5.0, "magnetisation_T": 0.42, "site_moments_μB": {"Mn": 4.26}, "list_of_orders": [{"order": "parallel spins", "energy_meV_per_magnetic_atom": 0}, {"order": "spins opposed in none of the Mn–Mn pairs at 5.67 Å and all at 5.93 Å", "energy_meV_per_magnetic_atom": 0.1}, {"order": "spins opposed in 2/3 of the Mn–Mn pairs at 5.67 Å and 1/3 at 5.93 Å", "energy_meV_per_magnetic_atom": 0.1}, {"order": "spins opposed in 2/3 of the Mn–Mn pairs at 5.67 Å and 2/3 at 5.93 Å", "energy_meV_per_magnetic_atom": 0.2}]}, "ground_state": {"method": "r²SCAN+U", "program": "dft", "energy_above_hull_meV_per_atom": 34}, "notes_on_the_results": {"notes": ["By their coarse meshes of k-points, the list's energies can be several meV off.", "The lowest orders that were compared lie within 1 meV per magnetic atom of each other, so in this method the crystal would order only below about 10 K, if at all, unless other pairs of spins couple more strongly.", "The magnetic order is undecided, since the lowest states are too close to rank with confidence. One of them has opposed spins and no net moment, and the values are for another.", "This is the lowest state found from four collinear starts. The list's distances and energies, per Mn, are from rougher runs with fewer k-points, on the structure relaxed from parallel spins. With the full k-points, and relaxed only where that promised a gain, the best other state lies 0.1 meV per Mn higher. The gap depends on the order: in r²SCAN+U and on the same k-points, another state, with opposed spins and no net moment, has a gap that is 0.21 eV wider."]}}